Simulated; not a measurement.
{"formula": "CaCd2As2", "space_group": "P-3m1", "property": "relaxed structure and formation energy", "method": {"name": "r²SCAN", "program": "dft", "known_error": "On compounds other than oxides and halides in our tests, it missed measured formation enthalpies by 0.06 eV per atom and volumes by 1.6% on average. Its competing phases and elements may have used any of our builds. Put on one zero, their energies agreed within 0.13 meV per atom in nine of ten, but about one magnetic run in fifty ended in another state."}, "notes": ["A learned potential took the relaxation's first steps, and DFT finished it. No distortion of lower symmetry was looked for, except any that an order of spins or orbitals brings, so the crystal may be unstable against one.", "The hull is built from a list of measured and predicted phases of these elements, in the same method. Most of those were relaxed by a learned potential and then loosely by DFT, which in a few left the potential's cell as it was.", "The formation energy is relative to fcc Ca, hcp Cd and black As (not its usual form).", "Our list of phases has no other structure of this formula, so none was compared."], "structure": {"cell": {"a": 4.408, "c": 7.197}, "sites": [["Ca", "1a", 0, 0, 0], ["Cd", "2d", "1/3", "2/3", 0.3661], ["As", "2d", "1/3", "2/3", 0.7625]], "relaxed_in": "r²SCAN", "before_relaxation": {"source": "a measured one from the Crystallography Open Database", "space_group": "P-3m1", "cell": {"a": 4.391, "c": 7.184}, "sites": [["Ca", "1a", 0, 0, 0], ["Cd", "2d", "1/3", "2/3", 0.3669], ["As", "2d", "1/3", "2/3", 0.7618]]}}, "values": {"formation_energy_eV_per_atom": -0.746, "energy_above_hull_meV_per_atom": 0, "cohesive_energy_eV_per_atom": 2.74, "band_gap_eV": 0.77, "gap_is_direct": true, "least_direct_gap_eV": 0.77, "density_g_per_cm3": 5.69, "volume_Å3_per_atom": 24.23, "magnetic_order": "none", "dimensions_of_bonding": 3, "is_polar": false, "nearest_neighbours_Å": {"Cd–As": 2.71, "Ca–As": 3.07}, "neighbours": {"Ca": "6 As at 3.07 Å [CaAs₆ octahedron]", "Cd": "4 As (3 at 2.71 and 1 at 2.85 Å) and 3 Cd at 3.19 Å [CdAs₄ tetrahedron]", "As": "4 Cd (3 at 2.71 and 1 at 2.85 Å) and 3 Ca at 3.07 Å"}, "shortest_distances_of_other_pairs_Å": {"Ca–Cd": 3.66}, "lowest_mixture_of_other_formulas": [{"formula": "Ca2Cd2As3", "space_group": "C2/m", "share_of_atoms": 0.7, "formation_energy_eV_per_atom": -0.878, "structure_is_by_analogy": true}, {"formula": "Cd3As2", "space_group": "I4_1/acd", "share_of_atoms": 0.25, "formation_energy_eV_per_atom": -0.182, "structure_is_from": "the Materials Project"}, {"formula": "Cd", "share_of_atoms": 0.05}], "energy_above_that_mixture_meV_per_atom": -86}, "measured": ["Measured at an unlisted temperature: a = 4.391 Å and c = 7.184 Å (Zeitschrift für Naturforschung B 32, 753, 1977; COD 7221220). The relaxed volume is 1.0% larger. In the measured cell, the relaxed fractional coordinates put every atom within 0.01 Å of its measured place.", "Measured: density 5.74 g/cm³ (CaAl2Si2 type, X-ray density, X-ray diffraction).", "Measured: volume 23.99 Å³/atom (diffraction)."], "notes_on_the_results": {"notes": ["Through its 6 As, Ca shares edges with 6 Ca and 6 Cd, and corners with 12 Cd. Through its 4 As, Cd shares edges with 3 Ca and 3 Cd, and corners with 6 Ca and 6 Cd (Cd–As–Cd 109°).", "The relaxed crystal is itself among the listed phases, one from the Materials Project, and the Materials Project or the COD lists a sample in its space group.", "No moments survive from a start with parallel spins.", "The band gap is direct, at Γ.", "At its size, the gap in r²SCAN is typically 20 to 40% too narrow, by our tests, and can be under half the real one."]}, "run_times": {"relaxation_and_ground_state": ["r²SCAN single point, 3 runs (5 atoms): from 8 s (100 k-points, spin-polarised) to 9 s (450 k-points) on 4 vCPUs (AMD EPYC), summing to 26 s.", "r²SCAN relaxation (5 atoms, 196 k-points, 4 steps): 8 s on 4 vCPUs (AMD EPYC).", "r²SCAN single point with band energies, 2 runs (5 atoms, 240 k-points): 7 s (bands at 3 k-points) and 13 s (bands at 139 k-points) on 4 vCPUs (AMD EPYC).", "Together these used 3.6 vCPU-minutes."]}}